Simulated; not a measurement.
{"formula": "AgBSe2", "space_group": "C2/c", "property": "orbital make-up of the electronic states", "method": {"name": "r²SCAN+rVV10, with Löwdin's projections of the states", "program": "our DFT code", "known_error": "In our tests on 61 crystals, our DFT code and VASP agreed within 0.05 eV on a centre and 1 point on a share nine times in ten, but another choice of orbitals often changes a share by 10 to 60% of itself, and typically moves a centre by 0.1 eV, or by 0.3 for an early metal's d and 0.7 for a metal's p."}, "notes": ["Our DFT code projects the states on free atoms' orbitals, made orthogonal by Löwdin's method, and our own script averages over energy, so counts and shares are approximate.", "A shell's centre is the mean energy of the middle 80% of its filled states, over all its element's atoms, and its marks are the means around their 10% and 90% points. Its count includes its share of the bonds, so a formally empty shell has one too.", "Energies are from the valence-band top, and states are counted down to −12 eV, or −17 for B 2p and Se 4p. A shell may have gaps between its marks, so its centre is a mean and needn't be a level. Weight in a distant band can pull a mark far out, and the centre too.", "The shares of the highest filled and the lowest empty state are means over any states that are degenerate with them. Those within 0.3 eV can differ, since a flatter band nearby can outweigh that state.", "These states are calculated without spin–orbit coupling, which would split Se 4p.", "The remaining notes are on the crystal's structure and ground state.", "r²SCAN+rVV10 puts Cu's and Ag's filled d levels too high, so such a compound's gap is typically 0.6 to 1.1 eV too narrow, and can close."], "caution": "Some of these results are doubtful; see the notes after them.", "structure": {"cell": {"a": 8.264, "b": 8.425, "c": 5.49, "beta": 124.55}, "sites": [["Ag", "4e", 0, 0.0447, 0.25], ["B", "4e", 0, 0.492, 0.25], ["Se", "8f", 0.16, 0.3693, 0.6454]], "relaxed_in": "r²SCAN+rVV10", "starting_structure": "a calculated one from the Alexandria database"}, "values": {"filled_shells": {"Ag 4d": {"electrons_per_atom": 9.9, "centre_eV": -3.98, "lower_mark_eV": -5.1, "upper_mark_eV": -2.7}, "B 2p": {"electrons_per_atom": 2.3, "centre_eV": null, "lower_mark_eV": null, "upper_mark_eV": -2.1}, "Se 4p": {"electrons_per_atom": 4.3, "centre_eV": -3.61, "lower_mark_eV": -7.1, "upper_mark_eV": -1.0}}, "shares_within_0.3_eV_of_the_valence_band_top_percent": {"Se 4p": 76, "Ag 4d": 18, "the rest": 5}, "shares_within_0.3_eV_of_the_conduction_band_bottom_percent": {"Se 4p": 19, "B 2p": 15, "Ag 4d": 3, "the rest": 63}, "shares_of_the_highest_filled_state_percent": {"Se 4p": 77, "Ag 4d": 19, "the rest": 4}, "shares_of_the_lowest_empty_state_percent": {"Se 4p": 17, "B 2p": 17, "Ag 4d": 3, "the rest": 63}}, "ground_state": {"method": "r²SCAN+rVV10", "program": "our DFT code", "energy_above_hull_meV_per_atom": 86, "magnetic_order": "none"}, "notes_on_the_results": {"notes": ["Part of B 2p lies far down, among the s bands, which pull its lower mark down to −14.1 eV, and can pull its centre too, which comes out at −6.39 eV, so neither is given as a value.", "The rest of the states lies in shells that aren't named, such as most elements' outer s, or in no orbital, as between the atoms. At the conduction-band bottom it is so large that the named shells are a poor description. Most metals' empty p shells aren't projected on, so their neighbours' counts and shares take in part of that weight.", "The remaining notes are on the crystal's structure and ground state.", "The crystal's relaxation moved far from the starting structure.", "Another structure of this formula, one built by analogy with a form of CuBSe₂, in space group I-42d, lies 41 meV per atom below the crystal."]}, "run_times": {"this_property": ["Our DFT code, r²SCAN+rVV10 single point with density of states (8 atoms, 150 k-points, 1,452-point k-mesh for the density of states): 15 s on 16 vCPUs (AMD EPYC)."]}}